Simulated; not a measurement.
{"property": "adsorption energy", "adsorbate": "F", "adsorbate_name": "fluorine atom", "adsorbate_formula": "F", "surface": "bare monoclinic HfO₂(001)", "series": ["Adsorption of single atoms on bare monoclinic HfO₂(001), changing the element", "Adsorption of the radicals CH3, NH2, OH and F on bare monoclinic HfO₂(001), changing the element", "Adsorption of F on bare HfO₂, changing its form and face", "Adsorption of F on monoclinic HfO₂(001), changing how the surface is ended"], "definition": "The energy of the slab with one adsorbate, less those of the relaxed clean slab and the free adsorbate, so that a negative one means binding. It has no zero-point, thermal or spin–orbit term.", "method": "Plane-wave PAW DFT, with a dipole correction and Gaussian smearing of 0.01 eV, extrapolated to none. r²SCAN+rVV10 relaxed the slabs at a cutoff of 570 eV with the Γ point. rev-vdW-DF2, RPBE-D3, HSE06-D3 and ωB97M-V are self-consistent single points on those structures, at 510 eV (570 for ωB97M-V). D3 is the dftd3 library's, with zero damping for RPBE and Becke–Johnson damping for HSE06. The free adsorbate is in a box, at Γ. The DFT code's cutoffs are the middle of a smooth edge, and its single points have its search for lower electronic states. Its runs with the adsorbate are spin-polarised, with the total moment held.", "slab": "The slab was cut from the bulk crystal, with 4 trilayers, of which the lowest is held. Its back is bare and relaxed. Its cell has 64 O and 32 Hf, and one adsorbate on one side, which is 0.95 per nm².", "search": "The learned potential PET-MAD with D3 proposed poses from 64 starts and 8 further moves. DFT took a few steps in 5 trials, and went on to relax 3. The search didn't look for reactions with the surface or for sites beneath it, which may lie lower. Starts were put in contact, so a barrier may lie between the gas and a structure here.", "known_errors": "Against 25 measured energies of small molecules on bare MgO, TiO₂ and ZnO, r²SCAN+rVV10 passed our check. It missed them by 0.12 eV on average (20% of their mean), always binding too strongly, and changes between like cases by 0.08 eV (23%). The other methods' errors in the energies were 9% in rev-vdW-DF2, 17% in RPBE-D3, 24% in HSE06-D3 and 19% in ωB97M-V. None of those adsorbates had F, so this case counts as unchecked. In 76 adsorptions of molecules on silicon and, less often, its oxide and nitride, mostly weak ones, the mean differences from our values corrected to CCSD(T) were 8% (0.05 eV) for r²SCAN+rVV10, 10% for rev-vdW-DF2, 12% for ωB97M-V, 15% for RPBE-D3 and 17% for HSE06-D3. In 70 random cases, two searches that were at least as thorough as this one differed by over 0.05 eV in five (by up to 1.2 eV, or about 50%), and in a sixth only one of them found a minimum with the molecule whole. So a lower structure is missed in a few per cent or more. In 25 cases, 1.3 to 2 times the area moved the energy by 0.02 eV on average (1%), and 0.19 at most. In 27 cases on nine crystalline faces, a slab half as thick again moved it by 0.01 eV on average (1%) and 0.08 at most, but on rutile TiO₂(110) the thickness moved it by up to 0.3 eV (12%).", "notes": ["The energies here count from a higher, metastable form."], "adsorption_energy_eV": {"r²SCAN+rVV10": -3.87, "rev-vdW-DF2": -3.7, "RPBE-D3": -3.27, "HSE06-D3": -3.63, "ωB97M-V": -3.61}, "agreement": "The 5 functionals agree on the sign. They span 0.60 eV, or 16% of r²SCAN+rVV10's value.", "the_same_from_half_of_F2_eV": {"r²SCAN+rVV10": -3.01, "rev-vdW-DF2": -2.52, "RPBE-D3": -2.29, "HSE06-D3": -2.85, "ωB97M-V": -2.79}, "in_r²SCAN+rVV10": {"geometry": {"about": "A bond here is a distance within 0.4 Å of the sum of two covalent radii, or 0.3 Å with H.", "binding": "It is bonded to 2 Hf of the surface. Within the slab 1 Hf–O bond opened and 1 Hf–O bond formed.", "bonds_to_the_surface": {"adsorbate F to surface Hf (which had bonds to 5 O)": {"ang": [2.02], "bond_index_ICOBI": [0.56]}, "adsorbate F to surface Hf (which had bonds to 6 O)": {"ang": [2.35], "bond_index_ICOBI": [0.23]}}, "height_of_its_lowest_F_over_the_outermost_O_ang": 0.42, "largest_move_in_the_slab_but_for_H_ang": {"O": 1.83}, "shortest_distance_to_its_periodic_images_ang": 10.18}, "parts_of_the_energy_eV": {"straining_the_slab": 2.23, "joining_the_two_in_those_shapes": -6.1}, "rVV10's_term_within_the_whole_eV": -0.11, "bader_charges_e": {"net_on_the_adsorbate's_atoms": -0.77, "at_its_closest_bonds_before_and_after": {"surface Hf (which had bonds to 5 O)": [2.65, 2.67], "surface Hf (which had bonds to 6 O)": [2.67, 2.72]}}, "shift_of_the_vacuum_level_on_adsorption_eV": 0.28, "moments_muB": {"free_adsorbate": 1.0, "clean_slab": 0.0, "slab_with_the_adsorbate": 1.0, "of_which_on_the_adsorbate_by_hirshfeld": 0.0, "largest_on_an_atom_of_the_slab": {"O": 0.82}}, "vibrations": {"about": "Harmonic and unscaled. The slab is fixed. Modes against the surface are rough, and those under 100 cm⁻¹ aren't listed.", "adsorbed_per_cm": [489, 250, 167], "change_of_zero_point_energy_on_adsorption_eV": 0.06}, "other_relaxed_structures": [{"binding": "It is bonded to 1 Hf of the surface. Within the slab 1 Hf–O bond opened and 1 Hf–O bond formed.", "closest_bonds": ["adsorbate F to surface Hf (which had bonds to 5 O), 1.92 Å"], "energy_from_the_same_zero_eV": -3.85}], "structure": {"about": "In Å, from the slab's nearest atom, with z along the outward normal.", "cell_ang": [[10.179, 0.0, 0.0], [0.0, 10.368, 0.0], [0.0, 0.0, 27.0]], "adsorbate": ["F -0.40 -1.58 1.19"], "nearest_atoms_of_the_slab": ["Hf 0.00 0.00 0.00", "Hf -1.82 -2.80 -0.23", "O -0.34 -1.65 -1.31", "O -0.90 -4.29 0.85", "O -3.13 -1.47 0.46", "O -1.02 1.32 0.93", "O 1.69 -3.88 -0.59", "O 1.57 1.04 -0.62", "O -0.84 0.85 -1.70", "Hf 0.43 -5.33 -0.07", "O 3.79 -1.36 0.78"]}}, "orbital_levels_from_the_vacuum_eV": {"about": "A thin slab's edges differ from a thick crystal's, and may be those of either face. An empty level within 1.2 eV of the vacuum is left out.", "r²SCAN+rVV10": {"clean_slab_over_the_whole_zone": {"highest_filled": -7.39, "lowest_empty": -3.16}, "free_adsorbate": {"highest_filled": -10.74, "lowest_empty": -8.07}, "with_the_adsorbate_on_the_mesh": {"highest_filled": -7.68, "lowest_empty": -6.81, "shares_of_those_on_the_adsorbate": [0.0, 0.0]}}, "HSE06": {"clean_slab_over_the_whole_zone": {"highest_filled": -8.09, "lowest_empty": -2.76}, "free_adsorbate": {"highest_filled": -12.13, "lowest_empty": -7.11}, "with_the_adsorbate_on_the_mesh": {"highest_filled": -8.39, "lowest_empty": -6.21, "shares_of_those_on_the_adsorbate": [0.0, 0.0]}}}, "runs_below": "They are those on the slab with its adsorbate, and any that ran out of memory. The references' had like inputs, and are left out with their warnings. The first steps were stopped after six on purpose, which the DFT code can call a failure.", "run_times": ["search for poses with the learned potential PET-MAD-S 1.6.0 and D3 (97 atoms): 669 s on 16 vCPUs (AMD EPYC).", "r²SCAN+rVV10 first steps from several poses in the DFT code, 2 runs (97 atoms): 165 to 620 s each on 8 vCPUs (AMD EPYC).", "r²SCAN+rVV10 relaxation, 3 runs (97 atoms): 148 to 260 s each on 8 vCPUs (AMD EPYC).", "r²SCAN+rVV10 forces at displaced structures, for vibrations, in the DFT code (97 atoms): 393 s on 8 vCPUs (AMD EPYC).", "r²SCAN+rVV10 single point, 3 runs (97 atoms): 201 to 363 s each on 8 vCPUs (AMD EPYC).", "rev-vdW-DF2 and RPBE single points (97 atoms): 161 s on 8 vCPUs (AMD EPYC).", "HSE06 single point (97 atoms): 27 s on one H200.", "ωB97M-V single point (97 atoms): 90 s on one H200."]}